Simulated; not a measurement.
{"formula": "BAs", "space_group": "F-43m", "property": "a dopant's or impurity's charge states, levels and formation energy", "of": {"defect": "interstitial Al"}, "series": ["Guests between the atoms in BAs (F-43m)", "Al between the atoms in different crystals"], "results": {"r²SCAN": {"method": {"name": "r²SCAN supercell at one k-point, searched from several starting structures in PBEsol, with more supplied afterwards, corrected for its size, and set against HSE06's band edges, with the energies of the states that are stable or nearly so from a larger supercell of 128 atoms at four k-points", "program": "VASP 6.6.1 for the supercells and the alignment of the band edges, and our DFT code for the host's permittivities, gap in HSE06 and competing phases, with our own scripts for the search, the relaxations and the size correction", "known_error": "As it's run here, against 10 measured levels of interstitials (all in Si or Ge), this method was 0.08 eV off on average, or 7% of the gap (18% at worst), where guessing mid-gap is 27% off. Any that it didn't find in the gap (2) count as at its edge. That passed our mark. The tests of the method as it's run here weren't blind: the calculation, and our rules for which values count, were refined after results on those cases had been seen, though nothing was fitted to them. Formation energies were checked only for 8 interstitial 3d metals in Si, and were 0.43 eV (16%) from measured ones on average, and mostly too low.", "formation_energies": "They are VASP's, all lowered by 0.03 eV, which is our DFT code's difference from it on single points at a charge of +2, each with its own elements. That is because VASP's PAW files here are lighter."}, "values": {"host_band_gap_in_HSE06_eV": 1.83, "stable_charges": [3, 2, 1, -1], "transition_levels": [{"charges": "+3/+2", "above_valence_band_eV": 0.46, "below_conduction_band_eV": 1.37}, {"charges": "+2/+1", "above_valence_band_eV": 0.95}, {"charges": "+1/-1", "above_valence_band_eV": 1.06, "below_conduction_band_eV": 0.76}], "formation_energy_with_fermi_level_at_valence_band_top_eV": {"+3": 5.57, "+2": 6.03, "+1": 6.98, "-1": 9.11}, "formation_energy_with_fermi_level_in_mid_gap_eV": 7.86, "growth_for_these_energies": {"favours_the_defect": "most", "chemical_potentials_from_elements_at_0_K_eV": {"Al": -1.25}, "in_equilibrium_with": ["the phases into which the crystal would decompose, in its place", "elemental As", "solid AlAs from the Materials Project"]}, "unpaired_electrons": {"+3": 0, "+2": 1, "+1": 0, "-1": 0}}, "bader_charges": {"method": "Bader's partition of r²SCAN's density in our DFT code, on VASP's structures and spins, in units of e. They are usually much smaller than formal charges.", "by_the_cell's_charge": {"+3": {"guest": 2.42, "nearest_neighbours": [{"element": "B", "count": 4, "mean_charge": -0.29, "in_the_perfect_crystal": 0.21}, {"element": "As", "count": 6, "mean_charge": -0.3, "in_the_perfect_crystal": -0.21}]}, "+2": {"guest": 2.31, "nearest_neighbours": [{"element": "B", "count": 4, "mean_charge": -0.3, "in_the_perfect_crystal": 0.21}, {"element": "As", "count": 6, "mean_charge": -0.3, "in_the_perfect_crystal": -0.21}]}, "+1": {"guest": 2.22, "nearest_neighbours": [{"element": "B", "count": 4, "mean_charge": -0.31, "in_the_perfect_crystal": 0.21}, {"element": "As", "count": 6, "mean_charge": -0.3, "in_the_perfect_crystal": -0.21}]}, "−1": {"guest": 2.24, "nearest_neighbours": [{"element": "B", "count": 1, "mean_charge": -0.22, "in_the_perfect_crystal": 0.21}, {"element": "As", "count": 4, "mean_charge": -0.7, "in_the_perfect_crystal": -0.21}]}}}, "second_code": {"method": "Our DFT code repeated the stable states in r²SCAN as single points on VASP's structures and spins, with its own PAW files and its own energies of the elements. It then searched each for a lower electronic state, with the spin free and the atoms held. The structures, the band edges, any change in a larger supercell and any hydrogen-like estimate are taken from the first calculation, so those aren't checked.", "levels_above_valence_band": {"(+3/+2)": {"VASP_eV": 0.46, "dft_eV": 0.49, "difference_as_percent_of_the_gap": 1.9}, "(+2/+1)": {"VASP_eV": 0.95, "dft_eV": 0.95, "difference_as_percent_of_the_gap": 0.3}, "(+1/−1)": {"VASP_eV": 1.06, "dft_eV": 1.04, "difference_as_percent_of_the_gap": -1.3}}, "formation_energy_from_the_elements_in_mid_gap": {"VASP_eV": 6.64, "dft_eV": 6.61, "difference_as_percent": -0.4}, "search_by_charge": {"+3": "It found no state more than 0.05 eV lower.", "+2": "It found no state more than 0.05 eV lower.", "+1": "It found no state more than 0.05 eV lower.", "−1": "It found no state more than 0.05 eV lower."}}, "g0w0": {"method": "Our DFT code ran G₀W₀ from r²SCAN, without spin–orbit coupling, on the host's own cell, with a k-mesh of 5×5×5, and on the defect's closed shells, with the supercell's 54 sites and one k-point. A closed shell's quasiparticle gives the level with the atoms held, and our own code corrects that for the cell's size, taking its charge as a point. VASP's energy of the relaxation that follows is added where an electron leaves, and subtracted where one arrives. A level that takes several electrons at once is the mean of its steps. These levels weren't converged in the cell's size or checked against measurements, and a d or f level can depend strongly on the functional from which G₀W₀ starts.", "host's_gap_eV": 2.01, "levels": {"(+3/+2)": {"r²SCAN's_level_as_percent_of_HSE06's_gap": 25, "G₀W₀'s_level_above_its_valence_band_eV": 0.57, "as_percent_of_its_gap": 29, "steps": [{"from_charge": 3, "to_charge": 2, "G₀W₀'s_level_with_the_atoms_held_eV": 0.53, "r²SCAN's_relaxation_energy_eV": 0.04, "change_in_a_larger_supercell_eV": 0.08}]}, "(+2/+1)": {"r²SCAN's_level_as_percent_of_HSE06's_gap": 52, "G₀W₀'s_level_above_its_valence_band_eV": 1.2, "as_percent_of_its_gap": 60, "steps": [{"from_charge": 1, "to_charge": 2, "G₀W₀'s_level_with_the_atoms_held_eV": 1.2, "r²SCAN's_relaxation_energy_eV": 0.04, "change_in_a_larger_supercell_eV": -0.04}]}}}}, "HSE06": {"method": {"name": "HSE06 supercell at one k-point, with the atoms relaxed from where r²SCAN left them after a search in PBEsol, and from the structures that were supplied afterwards, and corrected for its size, with r²SCAN's changes of energy in a larger supercell of 128 atoms at four k-points", "program": "Our DFT code, after the semilocal runs in VASP 6.6.1, with our own scripts for the search, the relaxations and the size correction", "known_error": "As it's run here, against 9 measured levels of interstitials (all in Si or Ge), this method was 0.13 eV off on average, or 12% of the gap (28% at worst), where guessing mid-gap is 26% off. Any that it didn't find in the gap (2) count as at its edge. That missed our pass mark, since it lacked over a fifth of the levels. It gave no value for 1 more. The tests of the method as it's run here weren't blind: the calculation, and our rules for which values count, were refined after results on those cases had been seen, though nothing was fitted to them."}, "values": {"host_band_gap_eV": 1.83, "stable_charges": [3, 2, 1, -1], "transition_levels": [{"charges": "+3/+2", "above_valence_band_eV": 0.53, "below_conduction_band_eV": 1.3}, {"charges": "+2/+1", "above_valence_band_eV": 0.95}, {"charges": "+1/-1", "above_valence_band_eV": 1.03, "below_conduction_band_eV": 0.8}]}}, "DD-RSH-CAM": {"method": {"name": "DD-RSH-CAM supercell at one k-point, with the atoms relaxed from where r²SCAN left them after a search in PBEsol, and from the structures that were supplied afterwards, and corrected for its size, with r²SCAN's changes of energy in a larger supercell of 128 atoms at four k-points", "program": "Our DFT code, after the semilocal runs in VASP 6.6.1, with our own scripts for the search, the relaxations and the size correction", "known_error": "As it's run here, against 9 measured levels of interstitials (all in Si or Ge), this method was 0.23 eV off on average, or 20% of the gap (54% at worst), and mostly too high, where guessing mid-gap is 26% off. Any that it didn't find in the gap (2) count as at its edge. That missed our pass mark, since it lacked over a fifth of the levels. It gave no value for 1 more. The tests of the method as it's run here weren't blind: the calculation, and our rules for which values count, were refined after results on those cases had been seen, though nothing was fitted to them."}, "values": {"host_band_gap_eV": 1.79, "stable_charges": [3, 2, 1, -1], "transition_levels": [{"charges": "+3/+2", "above_valence_band_eV": 0.46, "below_conduction_band_eV": 1.33}, {"charges": "+2/+1"}, {"charges": "+1/-1", "above_valence_band_eV": 1.15, "below_conduction_band_eV": 0.64}]}}}, "formation_energy_from_the_elements_in_mid_gap": {"about": "The guest comes from its element at 0 K, and any atom that it replaces returns to its own, so no compound limits their chemical potentials. The Fermi level is in the middle of HSE06's gap, and each method has its own lowest charge there. The elements have r²SCAN's structures and magnetic orders in each method, but for weak moments and moves worth under 0.05 eV, and any change that r²SCAN found in a larger supercell is added in each. Unless it's noted otherwise, the r²SCAN and rev-vdW-DF2 values are VASP's, shifted by our DFT code's difference from it on single points in r²SCAN. The HSE06 value comes from the same code and supercells as its levels, with no dispersion forces. The rev-vdW-DF2 value comes from single points in VASP on r²SCAN's structures and spins, at each charge within 0.5 eV of the lowest in r²SCAN. HSE06's and rev-vdW-DF2's formation energies haven't been checked against measurements. The charge in mid-gap is +2 in r²SCAN, +2 in HSE06, +1 in rev-vdW-DF2.", "r²SCAN": {"program": "VASP, shifted towards our DFT code", "charge": 2, "energy_eV": 6.61}, "HSE06": {"program": "our DFT code", "charge": 2, "energy_eV": 6.65, "by_charge_with_fermi_level_at_valence_band_top_eV": {"+3": 4.29, "+2": 4.82, "+1": 5.77, "−1": 7.83}}, "rev-vdW-DF2": {"program": "VASP, shifted towards our DFT code", "charge": 1, "energy_eV": 6.31}, "agreement": {"on_the_sign": "they agree", "spread_eV": 0.34, "spread_as_percent_of_the_mean_size": 5}}, "explaining_quantities": {"about": "These are for the first supercell, and the charges that came out stable, except those whose energy is only an estimate. Each functional relaxes from the last one's structure, and stops once it's predicted to gain under 8 meV more (16 in r²SCAN, after its first step), so distances may be a few hundredths of an Å off its own minimum, or still the last one's. One k-point can split bonds that should be equal, by as much as 6% for a soft centre in a narrow gap, and so a splitting of that size doesn't show a real distortion. A guest's move off its site may be false too. Orbitals are Kohn–Sham ones at the supercell's one k-point, which misses the band edges, and count from that functional's own valence-band top with no correction for the cell's charge, so they aren't transition levels. The nearest atoms needn't all be bonded.", "host_band_edges_on_r²SCAN's_structure_with_the_mean_potentials_aligned": {"r²SCAN": {"valence_band_top_eV": 0.0, "conduction_band_bottom_eV": 1.37}, "HSE06": {"valence_band_top_eV": -0.3, "conduction_band_bottom_eV": 1.52}}, "host_static_permittivity_in_r²SCAN_principal_values": [9.4, 9.4, 9.4], "r²SCAN": {"moments_and_shares": "within VASP's atomic spheres", "by_charge": {"+3": {"no_atom_moved_in_this_functional": true, "nearest_atoms_Å": {"B": [2.12, 2.12, 2.15, 2.15], "As": [2.52, 2.52, 2.52, 2.52, 2.52, 2.53]}, "largest_move_of_a_host_atom_Å": 0.13, "the_cell's_moment_μB": 0, "highest_filled_orbital": {"eV": -0.54, "percent_on_the_guest": 0}, "lowest_empty_orbital": {"eV": 1.08, "percent_on_the_guest": 20}}, "+2": {"no_atom_moved_in_this_functional": true, "nearest_atoms_Å": {"B": [2.12, 2.12, 2.12, 2.12], "As": [2.52, 2.52, 2.52, 2.52, 2.53, 2.53]}, "largest_move_of_a_host_atom_Å": 0.13, "the_cell's_moment_μB": 1, "moment_on_the_guest_μB": 0.13, "highest_filled_orbital": {"eV": 1.01, "percent_on_the_guest": 19}, "lowest_empty_orbital": {"eV": 1.3, "percent_on_the_guest": 18}}, "+1": {"no_atom_moved_in_this_functional": true, "nearest_atoms_Å": {"B": [2.12, 2.12], "As": [2.51, 2.53, 2.53, 2.53, 2.53, 2.53]}, "largest_move_of_a_host_atom_Å": 0.14, "the_cell's_moment_μB": 0, "highest_filled_orbital": {"eV": 1.19, "percent_on_the_guest": 18}, "lowest_empty_orbital": {"eV": 1.76, "percent_on_the_guest": 5}}, "-1": {"nearest_atoms_Å": {"B": [2.11], "As": [2.27, 2.27, 2.34, 2.41]}, "largest_move_of_a_host_atom_Å": 2.48, "the_cell's_moment_μB": 0, "highest_filled_orbital": {"eV": 0.64, "percent_on_the_guest": 2}, "lowest_empty_orbital": {"eV": 2.01, "percent_on_the_guest": 0}}}}, "HSE06": {"moments_and_shares": "Hirshfeld's and Voronoi's, in our DFT code", "by_charge": {"+3": {"no_atom_moved_in_this_functional": true, "nearest_atoms_Å": {"B": [2.12, 2.12, 2.15, 2.15], "As": [2.52, 2.52, 2.52, 2.52, 2.52, 2.53]}, "largest_move_of_a_host_atom_Å": 0.13, "the_cell's_moment_μB": 0, "highest_filled_orbital": {"eV": -0.61, "percent_on_the_guest": 0}, "lowest_empty_orbital": {"eV": 1.58, "percent_on_the_guest": 15}}, "+2": {"nearest_atoms_Å": {"B": [2.12, 2.12, 2.12, 2.12], "As": [2.51, 2.51, 2.52, 2.52, 2.52, 2.52]}, "largest_move_of_a_host_atom_Å": 0.13, "the_cell's_moment_μB": 1, "moment_on_the_guest_μB": 0.14, "highest_filled_orbital": {"eV": 1.19, "percent_on_the_guest": 15}, "lowest_empty_orbital": {"eV": 1.76, "percent_on_the_guest": 13}}, "+1": {"no_atom_moved_in_this_functional": true, "nearest_atoms_Å": {"B": [2.12, 2.12], "As": [2.51, 2.53, 2.53, 2.53, 2.53, 2.53]}, "largest_move_of_a_host_atom_Å": 0.14, "the_cell's_moment_μB": 0, "highest_filled_orbital": {"eV": 1.37, "percent_on_the_guest": 13}, "lowest_empty_orbital": {"eV": 2.25, "percent_on_the_guest": 4}}, "-1": {"nearest_atoms_Å": {"B": [2.11], "As": [2.27, 2.27, 2.35, 2.42]}, "largest_move_of_a_host_atom_Å": 2.49, "the_cell's_moment_μB": 0, "highest_filled_orbital": {"eV": 0.7, "percent_on_the_guest": 7}, "lowest_empty_orbital": {"eV": 2.54, "percent_on_the_guest": 2}}}}, "DD-RSH-CAM": {"moments_and_shares": "Hirshfeld's and Voronoi's, in our DFT code", "by_charge": {"+3": {"no_atom_moved_in_this_functional": true, "nearest_atoms_Å": {"B": [2.12, 2.12, 2.15, 2.15], "As": [2.52, 2.52, 2.52, 2.52, 2.52, 2.53]}, "largest_move_of_a_host_atom_Å": 0.13, "the_cell's_moment_μB": 0, "highest_filled_orbital": {"eV": -0.59, "percent_on_the_guest": 0}, "lowest_empty_orbital": {"eV": 1.57, "percent_on_the_guest": 14}}, "+2": {"nearest_atoms_Å": {"B": [2.12, 2.12, 2.13, 2.13], "As": [2.51, 2.51, 2.52, 2.51, 2.52, 2.52]}, "largest_move_of_a_host_atom_Å": 0.13, "the_cell's_moment_μB": 1, "moment_on_the_guest_μB": 0.13, "highest_filled_orbital": {"eV": 1.07, "percent_on_the_guest": 14}, "lowest_empty_orbital": {"eV": 1.74, "percent_on_the_guest": 13}}, "+1": {"nearest_atoms_Å": {"B": [2.11, 2.12, 2.12], "As": [2.5, 2.52, 2.52, 2.52, 2.52, 2.52]}, "largest_move_of_a_host_atom_Å": 0.13, "the_cell's_moment_μB": 0, "highest_filled_orbital": {"eV": 1.23, "percent_on_the_guest": 13}, "lowest_empty_orbital": {"eV": 2.22, "percent_on_the_guest": 4}}, "-1": {"nearest_atoms_Å": {"B": [2.11], "As": [2.27, 2.27, 2.35, 2.41]}, "largest_move_of_a_host_atom_Å": 2.48, "the_cell's_moment_μB": 0, "highest_filled_orbital": {"eV": 0.65, "percent_on_the_guest": 7}, "lowest_empty_orbital": {"eV": 2.5, "percent_on_the_guest": 2}}}}}, "structure": {"host": {"relaxed_in": "r²SCAN", "relaxed_by": "our DFT code", "cell": {"a": 4.784}, "sites": [["B", "4a", 0, 0, 0], ["As", "4c", 0.25, 0.25, 0.25]], "starting_structure": "a measured one from the Crystallography Open Database"}, "defect_in_r²SCAN": {"supercell_vectors_Å": [[-7.177, 0.0, 7.177], [0.0, 7.177, 7.177], [-7.177, 7.177, 0.0]], "the_16_nearest_atoms_from_the_guest_by_charge_Å": {"+3": [["B", 1.22, 1.22, 1.23], ["B", -1.22, -1.23, 1.23], ["B", -1.24, 1.24, -1.24], ["B", 1.24, -1.24, -1.24], ["As", -2.52, 0.02, 0.0], ["As", 2.52, -0.02, 0.0], ["As", 0.0, 0.0, -2.52], ["As", -0.02, 2.52, 0.0], ["As", 0.0, 0.0, 2.52], ["As", 0.02, -2.52, 0.0], ["B", -3.61, -1.22, -1.21], ["B", 1.22, 3.61, -1.21], ["B", 3.61, 1.22, -1.21], ["B", 1.22, 1.22, -3.61], ["B", -1.22, -1.23, -3.61], ["B", -1.22, -3.61, -1.21]], "+2": [["B", -1.21, -1.22, 1.24], ["B", 1.22, 1.22, 1.24], ["B", -1.23, 1.24, -1.22], ["B", 1.23, -1.24, -1.22], ["As", 0.0, 0.0, 2.52], ["As", -2.52, 0.0, 0.0], ["As", 0.0, 0.0, -2.52], ["As", 2.52, 0.0, 0.0], ["As", 0.0, 2.53, 0.0], ["As", 0.0, -2.53, 0.0], ["B", 1.22, 1.22, -3.6], ["B", -1.22, -1.22, -3.6], ["B", -3.62, -1.22, -1.2], ["B", 3.62, 1.22, -1.2], ["B", 1.22, 3.62, -1.2], ["B", -1.22, -3.62, -1.2]], "+1": [["B", -1.21, 1.23, -1.2], ["B", 1.22, -1.23, -1.2], ["B", -1.21, -1.22, 1.24], ["B", 1.21, 1.21, 1.24], ["As", 0.0, 0.0, 2.51], ["As", -2.53, -0.01, 0.0], ["As", -0.01, -2.53, 0.0], ["As", 0.02, 2.53, 0.0], ["As", 2.53, 0.02, 0.0], ["As", 0.0, 0.0, -2.53], ["B", -1.21, -1.21, -3.6], ["B", 1.22, 1.21, -3.6], ["B", -3.61, 1.21, 1.23], ["B", -1.21, 3.61, 1.23], ["B", 1.21, -3.61, 1.23], ["B", 3.62, -1.21, 1.23]], "-1": [["B", 1.23, -1.67, 0.37], ["As", -1.6, -1.07, 1.2], ["As", 1.16, 1.6, 1.11], ["As", 1.21, -1.04, -1.7], ["As", -1.37, 1.43, -1.37], ["B", 2.26, 0.27, 2.22], ["B", 2.6, -1.89, -0.4], ["B", -0.35, -2.19, 2.38], ["B", -2.64, -2.14, -0.17], ["B", -0.16, -2.16, -2.65], ["B", -0.17, 2.68, 2.21], ["B", -2.65, 0.31, 2.25], ["B", 2.26, 0.36, -2.65], ["B", 2.24, 2.72, -0.18], ["As", 0.98, -0.93, 3.36], ["As", 0.7, -3.39, 1.12]]}}}, "notes": {"on all the methods": ["Charges from +3 to −1 were calculated, in a supercell of 54 atoms whose images lie 10.1 Å apart. There, at one mean-value k-point, away from Γ, VASP relaxed 58 defect structures with PBEsol, and then, with r²SCAN, the best at each charge that the defect held. A relaxation stops, often at its first step in the second functional, once it is predicted to gain under 4 meV more in the first or 8 meV in the second (16 after its first step), and that gain is counted. One that runs out of steps may have up to 50 meV left. The size correction (after Kumagai and Oba) uses a static permittivity of 9.4. Of the structures in PBEsol, 40 began from random places, at charges of +3, +2, +1 and 0. Where PBEsol left other forms near the best there, the lowest few were relaxed in r²SCAN too. That stage found no clearly lower state that is counted. After all that, two more structures were supplied, since other runs of ours suggested a lower state or a further stable charge. At 0 there was one that we had reached by relaxations, at this charge or others, from a starting structure with the guest in a host atom's place and that atom beside it. At −1 there was one that we had reached by relaxations, at this charge or others, from a structure that our searches by DFT had found for another guest in this crystal. Each was relaxed in r²SCAN in the first supercell and, if it was sound there, in the larger one, which decides. That lowered r²SCAN's own state by 0.65 eV at 0 and 2.29 eV at −1. Each form that we had reached so was also tried in PBEsol at any nearby charge where it seemed promising, and only the best were supplied.", "But for what was supplied, only its likeliest places and some random ones were calculated, so a lower one may have been missed.", "A guest that takes a host atom's site, and leaves that atom between the others, can count as this defect too, but the search often misses such forms. The values aren't compared with those of the two as separate defects, which may cost less.", "At a charge of −1 it has in effect taken one B's site in the first supercell, so the atom without a site is the host's.", "Only the nearest neighbours are listed, so longer bonds may be left out.", "Every value leaves out spin–orbit coupling, which in r²SCAN narrows the host's gap by 0.07 eV (5%).", "The host was relaxed with its symmetry kept. On a coarser k-mesh that both codes took, VASP's gap with the supercell's PAW files differs from our DFT code's in HSE06 by +0.004 eV (+0.2%), and in DD-RSH-CAM by +0.047 eV (+2.6%). The conduction-band bottom is set by our DFT code's gap, so depths below it from VASP's cells would change by as much against VASP's own.", "DD-RSH-CAM's share of exact exchange comes from the electronic permittivity in r²SCAN, and wasn't made self-consistent. Fitted to the screening in the random-phase approximation on r²SCAN's bands, its inverse range is 1.37 Å⁻¹.", "The search can still miss a lower structure. In 91 settled defects of a random sample, twelve further random starting structures at each charge that they held lowered the least energy at some Fermi level by over 0.1 eV in 11, in r²SCAN's first supercell. The median of those falls was 0.4 eV (17% of the gap), and the largest 1.9 eV. Counting unstable charges too, 27 of 424 states fell by over 0.1 eV. This record's values include no such further random structures.", "To scale any error here, 0.1 eV is 5.5% of this crystal's gap in HSE06. The tests and other runs of ours that the methods' notes cite mostly used earlier builds of the programs."], "on r²SCAN": ["Aligned by the mean electrostatic potential, HSE06's valence-band top lies 0.30 eV below r²SCAN's, and its conduction-band bottom 0.15 eV above r²SCAN's, whose gap is 1.37 eV with the supercell's settings. Unless it is said below, a deep level stays put while those edges move, so its depth changes by that edge's shift.", "With r²SCAN, VASP also relaxed the states that are stable or nearly so in a larger supercell, of 128 atoms whose images lie 13.5 Å apart, and corrected them likewise. That changed their energies by −0.13 eV at +3, −0.05 eV at +2, −0.09 eV at +1, −0.39 eV at 0 and −0.25 eV at −1. In that cell they and the perfect crystal were last relaxed with four k-points in place of one, which by itself changed their energies by up to 0.21 eV, except that a state with a trapped or a widely spread carrier kept one, and takes that change from a state without it. The results include those changes, while the structures and the relaxation that follows a capture are the first cell's. Any other charge takes the change of the nearest one that was repeated. Counting from the valence-band top, the first cell alone gave (+3/+2) at 0.37 eV; (+2/+1) at 0.99 eV; (+1/−1) at 1.14 eV.", "The level (+1/−1) takes more than one electron at once (negative U), and there the charge 0 lies 0.15 eV higher.", "At a charge of +3, it has 4 B at 2.12 to 2.15 Å and 6 As at 2.52 Å. At a charge of +2, with one unpaired electron, it has 4 B at 2.12 Å and 6 As at 2.52 Å. At a charge of +1, it has 4 B at 2.11 Å and 6 As at 2.53 Å. At a charge of −1, it has 1 B at 2.11 Å and 4 As at 2.27 to 2.41 Å, and one B atom has moved 2.5 Å away from it.", "These energies put the crystal 23 meV per atom above its competing phases of other formulas, which is within the functional's error, so it is taken as level with them, which narrows the chemical potentials' range or fixes them. From its element at 0 K, whatever else that would form, it costs 1.25 eV less.", "The following capture's numbers are only for information, and aren't settled, since the energy of one of its two charges isn't. At a charge of 0 the defect can capture an electron from the conduction-band bottom, which frees 0.92 eV. Its luminescence isn't settled, since too much of its relaxation depends on how the final state lies in the supercell, so these numbers are only for information. The atoms then move, by 5.3 amu^½ Å in mass-weighted distance, and give 0.15 eV to phonons, so the emission peaks at 0.77 eV. By the forces that set off that motion, the phonons' mean energy is 49 meV, and so the Huang–Rhys factor is 3.1. That makes the band 0.20 eV wide at half its height in the cold, and 0.24 eV at 300 K. The two states' parabolas cross 0.96 eV up, which is the classical barrier to capture without light. Any error in HSE06's gap passes into these energies. The two charges' structures weren't found in matching places and orientations, and copies that are alike in the crystal can differ in energy in this supercell at its one k-point. So the final state was relaxed again from its copy nearest the initial structure, and ended 0.14 eV higher. The relaxation above is to the state as first found, and is unsure by at least that difference, which is 90% of it. This capture is at the level (0/−1), 0.91 eV above the valence-band top and 0.92 eV below the conduction-band bottom. That isn't among the levels above, since the state at a charge of 0 misses being stable by 0.15 eV where it comes nearest. In that state, with one unpaired electron and 37% of the atoms' spin on one As, it has 4 As at 2.27 to 2.38 Å and 2 B at 2.55 Å, and one B atom has moved 2.8 Å away from it.", "These numbers aren't settled, and are only for information. With the Fermi level at the valence-band top, the formation energy came out at 8.20 eV at a charge of 0.", "The size correction reaches 2.7 eV in the first supercell, so the energy at a charge of +3 is less sure.", "The chemical potentials rest on energies at 0 K in r²SCAN, by our DFT code, of the elements, the host and any competing phases, each relaxed within its symmetry and searched for lower magnetic states in small cells. Those phases were picked from lists of known and predicted crystals by earlier calculations and learned potentials' estimates, so one may have been missed. Unmeasured cells that seem to be only the host with a little of the guest weren't counted."], "on HSE06": ["Our DFT code then relaxed the perfect cell and seven of the defect's structures in HSE06, on the same lattice. The perfect cell's atoms hardly moved. The valence-band top is the perfect cell's highest level, moved by HSE06's step from its k-point to the true top, and the gap of 1.8 eV is HSE06's by our DFT code.", "At each structure's end our DFT code searched for a lower electronic state, with the net spin free. The atoms were held in that search, so it can miss a state that is lower only once they have moved. For the states that count it found none more than 0.03 eV lower.", "Last, this hybrid relaxed the defect straight from each supplied structure. At 0 and −1 that gave the state that counts, whose gain on relaxing is from there.", "With r²SCAN, VASP also relaxed the states that are stable or nearly so in a larger supercell, of 128 atoms whose images lie 13.5 Å apart, and corrected them likewise. That changed their energies by −0.13 eV at +3, −0.05 eV at +2, −0.09 eV at +1, −0.39 eV at 0 and −0.25 eV at −1. In that cell they and the perfect crystal were last relaxed with four k-points in place of one, which by itself changed their energies by up to 0.21 eV, except that a state with a trapped or a widely spread carrier kept one, and takes that change from a state without it. HSE06 wasn't run in that cell, and its energies at those charges are given the same changes. Any other charge takes the change of the nearest one that was repeated.", "As the Fermi level rises through the gap, the defect's charge goes from +3 to +2, then +1, then −1. (+3/+2) lies 0.53 eV above the valence-band top and 1.30 eV below the conduction-band bottom. (+2/+1) lies 0.95 eV above the valence-band top and 0.88 eV below the conduction-band bottom. (+1/−1) lies 1.03 eV above the valence-band top and 0.80 eV below the conduction-band bottom. It takes more than one electron at once (negative U), and there the charge 0 lies 0.14 eV higher.", "Counting from the valence-band top, the study from r²SCAN's energies, in the same gap, has (+3/+2) at 0.46 eV; (+2/+1) at 0.95 eV; (+1/−1) at 1.06 eV.", "At a charge of +3, it has 4 B at 2.12 to 2.15 Å and 6 As at 2.52 Å. At a charge of +2, with one unpaired electron, it has 4 B at 2.12 Å and 6 As at 2.52 Å. At a charge of +1, it has 4 B at 2.11 Å and 6 As at 2.53 Å. At a charge of −1, it has 1 B at 2.11 Å and 4 As at 2.27 to 2.42 Å, and one B atom has moved 2.5 Å away from it.", "The defect's own relaxation in HSE06 gained 0.00 eV at +3, 0.00 eV at +2, 0.00 eV at +1, 0.01 eV at 0 and 0.02 eV at −1.", "The following capture's numbers are only for information, and aren't settled, since one of its two states isn't counted as stable. At a charge of 0 the defect can capture an electron from the conduction-band bottom, which frees 0.94 eV. The atoms then move, by 4.5 amu^½ Å in mass-weighted distance, and give 0.06 eV to phonons, so the emission peaks at 0.89 eV. They relax too little within the cell for the phonons' energy to be told from noise, but by a classical estimate the band is 0.13 eV wide at half its height at 300 K. As it came, that energy is 78 meV, for a Huang–Rhys factor of 0.7, which is only for information. The two states' parabolas cross 3.5 eV up, which is the classical barrier to capture without light. Any error in HSE06's gap passes into these energies. The two charges' structures weren't found in matching places and orientations, and copies that are alike in the crystal can differ in energy in this supercell at its one k-point. So the final state was relaxed again from its copy nearest the initial structure, and ended 0.10 eV higher. The forces lead towards that copy, so the relaxation and distance above are to it. This capture is at the level (0/−1), 0.89 eV above the valence-band top and 0.94 eV below the conduction-band bottom. That isn't among the levels above, since the state at a charge of 0 misses being stable by 0.14 eV where it comes nearest. In that state, with one unpaired electron and 36% of the atoms' spin on one As, it has 4 As at 2.28 to 2.39 Å and 2 B at 2.56 Å, and one B atom has moved 2.8 Å away from it."], "on DD-RSH-CAM": ["Our DFT code then relaxed the perfect cell and seven of the defect's structures in DD-RSH-CAM, on the same lattice. The perfect cell's atoms hardly moved. The valence-band top is the perfect cell's highest level, moved by DD-RSH-CAM's step from its k-point to the true top, and the gap of 1.8 eV is DD-RSH-CAM's by our DFT code. DD-RSH-CAM's share of exact exchange falls from 100% at short range to 11% at long range, which is the inverse of the crystal's electronic permittivity, and is half way between at 0.3 Å.", "At each structure's end our DFT code searched for a lower electronic state, with the net spin free. The atoms were held in that search, so it can miss a state that is lower only once they have moved. For the states that count it found none more than 0.03 eV lower.", "Last, this hybrid relaxed the defect straight from each supplied structure. At 0 and −1 that gave the state that counts, whose gain on relaxing is from there.", "With r²SCAN, VASP also relaxed the states that are stable or nearly so in a larger supercell, of 128 atoms whose images lie 13.5 Å apart, and corrected them likewise. That changed their energies by −0.13 eV at +3, −0.05 eV at +2, −0.09 eV at +1, −0.39 eV at 0 and −0.25 eV at −1. In that cell they and the perfect crystal were last relaxed with four k-points in place of one, which by itself changed their energies by up to 0.21 eV, except that a state with a trapped or a widely spread carrier kept one, and takes that change from a state without it. DD-RSH-CAM wasn't run in that cell, and its energies at those charges are given the same changes. Any other charge takes the change of the nearest one that was repeated.", "As the Fermi level rises through the gap, the defect's charge goes from +3 to +2, then +1, then −1. (+3/+2) lies 0.46 eV above the valence-band top and 1.33 eV below the conduction-band bottom. (+2/+1) lies 0.88 eV above the valence-band top and 0.91 eV below the conduction-band bottom. (+1/−1) lies 1.15 eV above the valence-band top and 0.64 eV below the conduction-band bottom. It takes more than one electron at once (negative U), and there the charge 0 lies 0.29 eV higher.", "Counting from the valence-band top, the study from r²SCAN's energies, in HSE06's gap of 1.8 eV, has (+3/+2) at 0.46 eV; (+2/+1) at 0.95 eV; (+1/−1) at 1.06 eV. That puts (+3/+2) 1.37 eV, (+2/+1) 0.88 eV and (+1/−1) 0.76 eV below HSE06's conduction-band bottom.", "At a charge of +3, it has 4 B at 2.12 to 2.15 Å and 6 As at 2.52 Å. At a charge of +2, with one unpaired electron, it has 4 B at 2.12 Å and 6 As at 2.52 Å. At a charge of +1, it has 4 B at 2.11 Å and 6 As at 2.52 Å. At a charge of −1, it has 1 B at 2.11 Å and 4 As at 2.27 to 2.41 Å, and one B atom has moved 2.5 Å away from it.", "The defect's own relaxation in DD-RSH-CAM gained 0.00 eV at +3, 0.00 eV at +2, 0.00 eV at +1, 0.01 eV at 0 and 0.02 eV at −1.", "At a charge of +2 the defect can capture an electron from the conduction-band bottom, which frees 0.91 eV. Its luminescence isn't settled, since a carrier has a wide orbital, which in so small a cell gains too much by exchange with itself, so these numbers are only for information. The atoms then move, by 0.5 amu^½ Å in mass-weighted distance, and give 0.04 eV to phonons, so the emission peaks at 0.88 eV. They relax too little within the cell for the phonons' energy to be told from noise, but by a classical estimate the band is 0.10 eV wide at half its height at 300 K. As it came, that energy is 69 meV, for a Huang–Rhys factor of 0.5, which is only for information. The two states' parabolas cross 5.5 eV up, which is the classical barrier to capture without light. Any error in DD-RSH-CAM's gap passes into these energies."]}, "run_times": ["HSE06 single point, with a search for lower states, in our DFT code (54 atoms): 76 s on 8 vCPUs (AMD EPYC).", "HSE06 relaxation, with a search for lower states, in our DFT code, 6 runs (54 to 55 atoms): 43 to 634 s each on 8 vCPUs (AMD EPYC, Intel Xeon).", "HSE06 band edges of the host in our DFT code (2 atoms): 4 s on 16 vCPUs (AMD EPYC).", "DD-RSH-CAM single point, with a search for lower states, in our DFT code (54 atoms): 85 s on 8 vCPUs (AMD EPYC).", "DD-RSH-CAM relaxation, with a search for lower states, in our DFT code, 6 runs (54 to 55 atoms): 68 to 1,461 s each on 8 vCPUs (AMD EPYC, Intel Xeon).", "DD-RSH-CAM band edges of the host in our DFT code (2 atoms): 4 s on 16 vCPUs (AMD EPYC).", "HSE06 relaxation, with a search for lower states, in our DFT code, 3 runs (55 atoms): 12 to 15 s each on one H100.", "HSE06 single point, with a search for lower states, in our DFT code (55 atoms): 9 s on one H100.", "DD-RSH-CAM relaxation, with a search for lower states, in our DFT code, 2 runs (55 atoms): 16 to 19 s each on one H100.", "DD-RSH-CAM single point, with a search for lower states, in our DFT code (55 atoms): 10 s on one H100.", "HSE06 single point of a reference in our DFT code (1 atoms): 11 s on 8 vCPUs (AMD EPYC).", "r²SCAN single point, with a search for lower states, in our DFT code, 5 runs (54 to 55 atoms): 47 to 56 s each on 8 vCPUs (AMD EPYC 9755, Intel Xeon).", "r²SCAN single point of a reference in our DFT code (1 atoms): 2 s on 8 vCPUs (AMD EPYC).", "G₀W₀ of the host in our DFT code (2 atoms): 21 s on 16 vCPUs (Intel Xeon).", "G₀W₀ of a doped supercell in our DFT code, 2 runs (55 atoms): 102 to 127 s each on 16 vCPUs (Intel Xeon)."]}